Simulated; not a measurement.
{"formula": "YFe6Ga6", "space_group": "Immm", "property": "surface energy and work function", "of": {"face": "(0 1 1)", "termination": "half a plane of Fe, with 2 Ga at 0.97 Å beneath it as cut"}, "method": {"name": "r²SCAN on a slab", "program": "dft", "known_error": "In our r²SCAN tests on four faces of Fe and Ni, work functions were 0.25 to 1.0 eV too low, and Fe's mean surface energy matched measurement; other magnets' are untested."}, "notes": ["The slab was started in the crystal's magnetic order, and no other was tried at the face.", "The surface stress is rough: in our test on one face of a metal, it went from 0.8 to 1.9 N/m with the mesh and the thickness.", "The moments are sizes, for each element's outermost atoms, however deep those lie. Each is within a sphere whose radius is about 0.4 of its atom's shortest bond, so a change in that bond at the face changes the value by that alone.", "The cut leaves half of one plane on each side, and a face that ends in a whole plane can have very different values.", "The cut breaks 26.3 Fe–Ga (2.53 to 2.61 Å), 26.3 Ga–Ga (2.66 to 3.17 Å), 6.6 Fe–Fe (2.49 Å) and 6.6 Y–Fe (3.29 Å) bonds per nm², for the two new faces together.", "The slab is bare and stoichiometric. A learned potential (PET-OMat) chose its cut and starting positions, from which r²SCAN relaxed it. A reconstruction may have been missed, and no other thickness was tried.", "The remaining notes are on the crystal's structure and ground state.", "r²SCAN can give a metal moments that are too large, or that the real one lacks, and can choose the wrong order."], "structure": {"cell": {"a": 5.009, "b": 8.553, "c": 8.627}, "sites": [["Y", "2a", 0, 0, 0], ["Fe", "4h", 0, 0.2579, 0.5], ["Fe", "8k", 0.25, 0.25, 0.25], ["Ga", "4g", 0, 0.3338, 0], ["Ga", "4i", 0, 0, 0.3459], ["Ga", "4j", 0.5, 0, 0.1884]], "relaxed_in": "r²SCAN", "starting_structure": "a calculated one from the Materials Project", "slab": {"atoms": 52, "thickness_A": 12.1, "surface_cell": {"a": 5.01, "b": 12.15, "gamma": 90.0}}}, "values": {"surface_energy_J_per_m2": 1.85, "work_function_eV": 4.23, "tensile_surface_stress_averaged_over_directions_N_per_m": 1.1, "outer_atoms_move_out_from_slab_middle_A": {"Fe": -0.15}, "moment_within_spheres_of_topmost_atoms_μB": {"Fe": 2.93}, "their_moment_within_spheres_in_the_crystal_μB": {"Fe": 2.42}}, "ground_state": {"method": "r²SCAN", "program": "dft", "energy_above_hull_meV_per_atom": 0, "magnetic_order": "ferromagnetic"}, "notes_on_the_results": {"notes": ["Another cut of this face gives 1.85 J/m², as the mean of its two sides."]}, "run_times": {"this_property": ["The learned potential PET-OMat, first guess at the structure, which DFT may not use (13 atoms): 8 s on 4 vCPUs (Intel Xeon).", "The learned potential PET-OMat, screening and relaxations of candidate slabs, 3 runs (at most 96 atoms): from 61 s (1 face) to 2.5 min (12 faces) on 16 vCPUs, summing to 4.6 min.", "r²SCAN relaxation in a fixed cell, 5 runs (spin-polarised, cell with vacuum): from 2.0 min (26 atoms, 64 k-points, 4 steps) to 9.2 min (78 atoms, 18 k-points, 5 steps) on 16 vCPUs (AMD EPYC), summing to 19 min.", "r²SCAN single point, 10 runs (spin-polarised): from 46 s (13 atoms, 11×11×11 k-mesh) to 13 min (78 atoms, 45 k-points, cell with vacuum) on 16 vCPUs (AMD EPYC), summing to 34 min.", "Together these used 15 vCPU-hours.", "These runs were for 5 cuts of its faces together."]}}